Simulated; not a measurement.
{"formula": "Sc2PdZn", "space_group": "P4/mmm", "property": "Bader charges", "method": {"name": "r²SCAN, with Bader's analysis of the density", "program": "our DFT code", "known_error": "In our tests on over 100 crystals, our DFT code's and VASP's mean charges of an element differed by 0.01 e in the median, and by about 0.3 e at most, in perchlorates, where our DFT code's match a calculation with all the electrons."}, "notes": ["A Bader charge is not an oxidation state: in a salt it's usually smaller, and in an alloy it also counts how the atoms share the space.", "Our own script averages the atoms' charges, and gives any maximum of the density on a bond between two like atoms of a non-metal or metalloid to those atoms.", "Electrons between the atoms, as in an electride, count as an atom's unless the density has a maximum there."], "caution": "The crystal's structure or ground state is in some doubt; see the notes after the results.", "structure": {"cell": {"a": 4.666, "c": 3.33}, "sites": [["Sc", "2e", 0, 0.5, 0.5], ["Pd", "1a", 0, 0, 0], ["Zn", "1c", 0.5, 0.5, 0]], "relaxed_in": "r²SCAN", "starting_structure": "a calculated one from the Alexandria database"}, "values": {"mean_charges_e": {"Sc": 1.53, "Pd": -1.83, "Zn": -1.23}, "mean_basin_volumes_Å3": {"Sc": 11.5, "Pd": 26.8, "Zn": 22.6}}, "ground_state": {"method": "r²SCAN", "program": "our DFT code", "energy_above_hull_meV_per_atom": 5, "magnetic_order": "none"}, "notes_on_the_results": {"notes": ["The remaining notes are on the crystal's structure and ground state.", "Another structure of this formula, one from OQMD in space group P4/mmm too but with its atoms arranged differently, lies 5 meV per atom below the crystal."]}, "run_times": {"this_property": ["Our DFT code, r²SCAN single point with Bader charges (4 atoms, 2,744 k-points): 24 s on 4 vCPUs (Intel Xeon)."]}}